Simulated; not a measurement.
{"material": "amorphous B₀.₇Mg₀.₃O₁.₃₅ on GaN", "family": "amorphous insulators on GaN and silicon carbide", "design": {"channel": "GaN", "host": "B", "guest": "Mg", "share": 0.3, "nitrogen": 0}, "what": "one periodic stack of amorphous B₀.₇Mg₀.₃O₁.₃₅ and GaN(0001), with two interfaces", "formula": "Ga120Mg18B42H18N120O90", "method": "Quenched from the melt with the learned potential PET-MAD, and partly relaxed in r²SCAN with the channel's inner planes held. The barriers use this stack's line-up, HSE06 edges for the channel, and dielectric-dependent PBE0 edges for the vibrating glass. The channel is two mirrored halves, whose backs are capped with hydrogen and face each other across a gap.", "check_against_measurements": {"summary": "Barriers for holes were compared with 18 photoemission values from three groups, mostly of simple oxides on GaN. A change of insulator within one group's values was 0.63 eV off, against 1.03 eV for predicting no change, but among the metal oxides alone it was hardly better than predicting no change. Barriers for electrons failed the same check (1.6 eV off, no better than no change), and oxynitrides, the interface's own dipole and the other properties are unchecked.", "properties": {"barrier for holes": {"bar": "missed, with an error in a change of 0.63 eV, where 0.5 was allowed and predicting no change gives 1.03", "least_change_taken_as_resolved": "0.65 eV"}}, "failed": {"barrier for electrons": "an error in a change of 1.63 eV, against a bar of 0.50 and 1.60 for predicting no change"}}, "known_limit": "Against 12 measured cases on GaN and SiC, ten of this method's conduction edges were within about 0.8 eV, as often high as low. MgO's was about 3 eV too low, and that of an oxide of Al and Ti 1.5 eV too high. So a change in the barrier for electrons between insulators was no better than predicting none.", "caveats": ["By our own rule, a cell is partly crystallised if its cations' strongest Bragg peak is over half a perfect crystal's. Glassy ones have 0.15 to 0.4 of it, and some lie between.", "The hybrid's gaps of these glasses can miss those of real films by about 2 eV either way. Silica's is 9.9 eV against a measured 8.9 (Afanas'ev and Stesmans, 2000), and MgO's barriers on GaN are 2.3 eV for holes and 0.1 for electrons, against a measured 1.2 and 2.8 (Supardan and colleagues, 2019)."], "quench_ps": 13.8, "partly_crystallised": false, "strongest_bragg_peak_of_the_cations": 0.178, "barriers_ev": {"electrons": 3.659, "holes": 2.028}, "r2scan_gap_at_one_k_point_ev": 2.026, "largest_force_left_ev_angstrom": 0.346, "structure_from_learned_potential": {"lattice_angstrom": [[9.567, 5.524, 0.0], [-9.567, 5.524, 0.0], [0.0, 0.0, 50.167]], "sites_fractional": [["Ga", 0.0005, 0.5011, 0.5587], ["Ga", 0.1638, 0.8351, 0.5586], ["Ga", 0.0003, 0.9956, 0.5589], ["Ga", 0.1679, 0.3422, 0.5627], ["Ga", 0.3252, 0.6636, 0.5588], ["Ga", 0.3393, 0.1669, 0.5615], ["Ga", 0.5054, 0.5062, 0.5601], ["Ga", 0.6687, 0.8369, 0.5559], ["Ga", 0.5007, 0.9995, 0.5573], ["Ga", 0.6678, 0.3312, 0.5591], ["Ga", 0.8316, 0.6656, 0.5584], ["Ga", 0.8354, 0.1664, 0.5571], ["N", 0.1626, 0.6689, 0.5453], ["N", 0.3337, 0.0016, 0.546], ["N", 0.1713, 0.1719, 0.5501], ["N", 0.3356, 0.5012, 0.5474], ["N", 0.4957, 0.8301, 0.5466], ["N", 0.5017, 0.336, 0.5476], ["N", 0.6676, 0.6702, 0.5453], ["N", 0.8385, 0.0019, 0.5451], ["N", 0.6682, 0.1653, 0.5452], ["N", 0.832, 0.4973, 0.5468], ["N", 0.9968, 0.8297, 0.5452], ["N", 0.0021, 0.3337, 0.5463], ["Ga", 0.1658, 0.6672, 0.5071], ["Ga", 0.3328, 0.0004, 0.5074], ["Ga", 0.1681, 0.1685, 0.509], ["Ga", 0.3336, 0.4997, 0.5082], ["Ga", 0.4985, 0.8325, 0.5072], ["Ga", 0.5, 0.3336, 0.5082], ["Ga", 0.6667, 0.6665, 0.5069], ["Ga", 0.8348, 0.0006, 0.5067], ["Ga", 0.6671, 0.1668, 0.5068], ["Ga", 0.8334, 0.4995, 0.5076], ["Ga", 0.9996, 0.8326, 0.507], ["Ga", 0.0012, 0.3337, 0.5076], ["N", 0.0, 0.5, 0.4948], ["N", 0.1667, 0.8333, 0.4948], ["N", 0.0, 0.0, 0.4948], ["N", 0.1667, 0.3333, 0.4948], ["N", 0.3333, 0.6667, 0.4948], ["N", 0.3333, 0.1667, 0.4948], ["N", 0.5, 0.5, 0.4948], ["N", 0.6667, 0.8333, 0.4948], ["N", 0.5, 0.0, 0.4948], ["N", 0.6667, 0.3333, 0.4948], ["N", 0.8333, 0.6667, 0.4948], ["N", 0.8333, 0.1667, 0.4948], ["Ga", 0.0, 0.5, 0.4557], ["Ga", 0.1667, 0.8333, 0.4557], ["Ga", 0.0, 0.0, 0.4557], ["Ga", 0.1667, 0.3333, 0.4557], ["Ga", 0.3333, 0.6667, 0.4557], ["Ga", 0.3333, 0.1667, 0.4557], ["Ga", 0.5, 0.5, 0.4557], ["Ga", 0.6667, 0.8333, 0.4557], ["Ga", 0.5, 0.0, 0.4557], ["Ga", 0.6667, 0.3333, 0.4557], ["Ga", 0.8333, 0.6667, 0.4557], ["Ga", 0.8333, 0.1667, 0.4557], ["N", 0.1667, 0.6667, 0.443], ["N", 0.3333, 1.0, 0.443], ["N", 0.1667, 0.1667, 0.443], ["N", 0.3333, 0.5, 0.443], ["N", 0.5, 0.8333, 0.443], ["N", 0.5, 0.3333, 0.443], ["N", 0.6667, 0.6667, 0.443], ["N", 0.8333, 1.0, 0.443], ["N", 0.6667, 0.1667, 0.443], ["N", 0.8333, 0.5, 0.443], ["N", 0.0, 0.8333, 0.443], ["N", 1.0, 0.3333, 0.443], ["Ga", 0.1667, 0.6667, 0.404], ["Ga", 0.3333, 1.0, 0.404], ["Ga", 0.1667, 0.1667, 0.404], ["Ga", 0.3333, 0.5, 0.404], ["Ga", 0.5, 0.8333, 0.404], ["Ga", 0.5, 0.3333, 0.404], ["Ga", 0.6667, 0.6667, 0.404], ["Ga", 0.8333, 1.0, 0.404], ["Ga", 0.6667, 0.1667, 0.404], ["Ga", 0.8333, 0.5, 0.404], ["Ga", 0.0, 0.8333, 0.404], ["Ga", 1.0, 0.3333, 0.404], ["N", 0.0, 0.5, 0.3912], ["N", 0.1667, 0.8333, 0.3912], ["N", 0.0, 0.0, 0.3912], ["N", 0.1667, 0.3333, 0.3912], ["N", 0.3333, 0.6667, 0.3912], ["N", 0.3333, 0.1667, 0.3912], ["N", 0.5, 0.5, 0.3912], ["N", 0.6667, 0.8333, 0.3912], ["N", 0.5, 0.0, 0.3912], ["N", 0.6667, 0.3333, 0.3912], ["N", 0.8333, 0.6667, 0.3912], ["N", 0.8333, 0.1667, 0.3912], ["Ga", 0.0, 0.5, 0.3522], ["Ga", 0.1667, 0.8333, 0.3522], ["Ga", 0.0, 0.0, 0.3522], ["Ga", 0.1667, 0.3333, 0.3522], ["Ga", 0.3333, 0.6667, 0.3522], ["Ga", 0.3333, 0.1667, 0.3522], ["Ga", 0.5, 0.5, 0.3522], ["Ga", 0.6667, 0.8333, 0.3522], ["Ga", 0.5, 0.0, 0.3522], ["Ga", 0.6667, 0.3333, 0.3522], ["Ga", 0.8333, 0.6667, 0.3522], ["Ga", 0.8333, 0.1667, 0.3522], ["N", 0.1667, 0.6667, 0.3394], ["N", 0.3333, 1.0, 0.3394], ["N", 0.1667, 0.1667, 0.3394], ["N", 0.3333, 0.5, 0.3394], ["N", 0.5, 0.8333, 0.3394], ["N", 0.5, 0.3333, 0.3394], ["N", 0.6667, 0.6667, 0.3394], ["N", 0.8333, 1.0, 0.3394], ["N", 0.6667, 0.1667, 0.3394], ["N", 0.8333, 0.5, 0.3394], ["N", 0.0, 0.8333, 0.3394], ["N", 1.0, 0.3333, 0.3394], ["H", 0.3333, 1.0, 0.3191], ["H", 0.1667, 0.1667, 0.3191], ["H", 0.3333, 0.5, 0.3191], ["H", 0.5, 0.8333, 0.3191], ["H", 0.6667, 0.6667, 0.3191], ["H", 0.6667, 0.1667, 0.3191], ["H", 0.8333, 0.5, 0.3191], ["H", 0.0, 0.8333, 0.3191], ["H", 1.0, 0.3333, 0.3191], ["Ga", 0.9951, 0.4984, 0.9994], ["Ga", 0.1679, 0.8319, 0.0012], ["Ga", 0.0013, 0.9884, 0.997], ["Ga", 0.1729, 0.3335, 0.9989], ["Ga", 0.3317, 0.6637, 0.0025], ["Ga", 0.3325, 0.1657, 0.0033], ["Ga", 0.4952, 0.4939, 0.0004], ["Ga", 0.6587, 0.8287, 0.9993], ["Ga", 0.5022, 0.0007, 0.0019], ["Ga", 0.6616, 0.3241, 0.0003], ["Ga", 0.832, 0.6571, 0.0006], ["Ga", 0.8351, 0.161, 0.9979], ["N", 0.1637, 0.6629, 0.0129], ["N", 0.3344, 0.9985, 0.014], ["N", 0.1588, 0.1604, 0.0125], ["N", 0.3335, 0.4984, 0.0141], ["N", 0.4995, 0.8332, 0.0138], ["N", 0.5017, 0.3341, 0.0142], ["N", 0.6653, 0.6645, 0.0111], ["N", 0.8332, 0.9914, 0.0103], ["N", 0.6721, 0.1633, 0.0133], ["N", 0.8266, 0.4901, 0.0136], ["N", 0.9971, 0.8245, 0.0131], ["N", 0.0016, 0.3316, 0.0103], ["Ga", 0.1656, 0.666, 0.0519], ["Ga", 0.3336, 0.9997, 0.0525], ["Ga", 0.1643, 0.1657, 0.0514], ["Ga", 0.3332, 0.4992, 0.0523], ["Ga", 0.5006, 0.8337, 0.0524], ["Ga", 0.5012, 0.3343, 0.0524], ["Ga", 0.6666, 0.6666, 0.0512], ["Ga", 0.8339, 0.999, 0.0505], ["Ga", 0.6683, 0.1669, 0.0518], ["Ga", 0.8324, 0.4985, 0.052], ["Ga", 0.9995, 0.8328, 0.0517], ["Ga", 0.0002, 0.333, 0.0505], ["N", 0.0, 0.5, 0.0645], ["N", 0.1667, 0.8333, 0.0645], ["N", 0.0, 0.0, 0.0645], ["N", 0.1667, 0.3333, 0.0645], ["N", 0.3333, 0.6667, 0.0645], ["N", 0.3333, 0.1667, 0.0645], ["N", 0.5, 0.5, 0.0645], ["N", 0.6667, 0.8333, 0.0645], ["N", 0.5, 0.0, 0.0645], ["N", 0.6667, 0.3333, 0.0645], ["N", 0.8333, 0.6667, 0.0645], ["N", 0.8333, 0.1667, 0.0645], ["Ga", 0.0, 0.5, 0.1035], ["Ga", 0.1667, 0.8333, 0.1035], ["Ga", 0.0, 0.0, 0.1035], ["Ga", 0.1667, 0.3333, 0.1035], ["Ga", 0.3333, 0.6667, 0.1035], ["Ga", 0.3333, 0.1667, 0.1035], ["Ga", 0.5, 0.5, 0.1035], ["Ga", 0.6667, 0.8333, 0.1035], ["Ga", 0.5, 0.0, 0.1035], ["Ga", 0.6667, 0.3333, 0.1035], ["Ga", 0.8333, 0.6667, 0.1035], ["Ga", 0.8333, 0.1667, 0.1035], ["N", 0.1667, 0.6667, 0.1163], ["N", 0.3333, 1.0, 0.1163], ["N", 0.1667, 0.1667, 0.1163], ["N", 0.3333, 0.5, 0.1163], ["N", 0.5, 0.8333, 0.1163], ["N", 0.5, 0.3333, 0.1163], ["N", 0.6667, 0.6667, 0.1163], ["N", 0.8333, 1.0, 0.1163], ["N", 0.6667, 0.1667, 0.1163], ["N", 0.8333, 0.5, 0.1163], ["N", 0.0, 0.8333, 0.1163], ["N", 1.0, 0.3333, 0.1163], ["Ga", 0.1667, 0.6667, 0.1553], ["Ga", 0.3333, 1.0, 0.1553], ["Ga", 0.1667, 0.1667, 0.1553], ["Ga", 0.3333, 0.5, 0.1553], ["Ga", 0.5, 0.8333, 0.1553], ["Ga", 0.5, 0.3333, 0.1553], ["Ga", 0.6667, 0.6667, 0.1553], ["Ga", 0.8333, 1.0, 0.1553], ["Ga", 0.6667, 0.1667, 0.1553], ["Ga", 0.8333, 0.5, 0.1553], ["Ga", 0.0, 0.8333, 0.1553], ["Ga", 1.0, 0.3333, 0.1553], ["N", 0.0, 0.5, 0.1681], ["N", 0.1667, 0.8333, 0.1681], ["N", 0.0, 0.0, 0.1681], ["N", 0.1667, 0.3333, 0.1681], ["N", 0.3333, 0.6667, 0.1681], ["N", 0.3333, 0.1667, 0.1681], ["N", 0.5, 0.5, 0.1681], ["N", 0.6667, 0.8333, 0.1681], ["N", 0.5, 0.0, 0.1681], ["N", 0.6667, 0.3333, 0.1681], ["N", 0.8333, 0.6667, 0.1681], ["N", 0.8333, 0.1667, 0.1681], ["Ga", 0.0, 0.5, 0.2071], ["Ga", 0.1667, 0.8333, 0.2071], ["Ga", 0.0, 0.0, 0.2071], ["Ga", 0.1667, 0.3333, 0.2071], ["Ga", 0.3333, 0.6667, 0.2071], ["Ga", 0.3333, 0.1667, 0.2071], ["Ga", 0.5, 0.5, 0.2071], ["Ga", 0.6667, 0.8333, 0.2071], ["Ga", 0.5, 0.0, 0.2071], ["Ga", 0.6667, 0.3333, 0.2071], ["Ga", 0.8333, 0.6667, 0.2071], ["Ga", 0.8333, 0.1667, 0.2071], ["N", 0.1667, 0.6667, 0.2198], ["N", 0.3333, 1.0, 0.2198], ["N", 0.1667, 0.1667, 0.2198], ["N", 0.3333, 0.5, 0.2198], ["N", 0.5, 0.8333, 0.2198], ["N", 0.5, 0.3333, 0.2198], ["N", 0.6667, 0.6667, 0.2198], ["N", 0.8333, 1.0, 0.2198], ["N", 0.6667, 0.1667, 0.2198], ["N", 0.8333, 0.5, 0.2198], ["N", 0.0, 0.8333, 0.2198], ["N", 1.0, 0.3333, 0.2198], ["H", 0.3333, 1.0, 0.2402], ["H", 0.1667, 0.1667, 0.2402], ["H", 0.3333, 0.5, 0.2402], ["H", 0.5, 0.8333, 0.2402], ["H", 0.6667, 0.6667, 0.2402], ["H", 0.6667, 0.1667, 0.2402], ["H", 0.8333, 0.5, 0.2402], ["H", 0.0, 0.8333, 0.2402], ["H", 1.0, 0.3333, 0.2402], ["Mg", 0.496, 0.6312, 0.6516], ["O", 0.318, 0.4626, 0.6584], ["O", 0.346, 0.6894, 0.9663], ["B", 0.8022, 0.6918, 0.6867], ["B", 0.5182, 0.1534, 0.5978], ["Mg", 0.6674, 0.6521, 0.9454], ["B", 0.458, 0.1859, 0.8786], ["O", 0.0993, 0.9456, 0.6337], ["O", 0.7309, 0.2047, 0.6508], ["O", 0.7773, 0.0639, 0.8223], ["B", 0.0962, 0.8995, 0.9497], ["B", 0.5559, 0.9945, 0.7845], ["B", 0.6153, 0.1871, 0.6691], ["O", 0.0322, 0.6815, 0.868], ["O", 0.5085, 0.4354, 0.6551], ["O", 0.1536, 0.596, 0.895], ["B", 0.0859, 0.9217, 0.607], ["O", 0.4692, 0.8182, 0.7209], ["Mg", 0.6672, 0.9732, 0.9338], ["O", 0.5802, 0.3216, 0.884], ["Mg", 0.6866, 0.2092, 0.8896], ["O", 0.9611, 0.2636, 0.8405], ["O", 0.4521, 0.8177, 0.9278], ["Mg", 0.9765, 0.4488, 0.9117], ["O", 0.0696, 0.5012, 0.8517], ["O", 0.1187, 0.8903, 0.923], ["O", 0.6368, 0.8386, 0.8407], ["O", 0.6994, 0.7268, 0.6261], ["O", 0.7737, 0.9729, 0.6309], ["O", 0.3268, 0.1742, 0.8742], ["O", 0.2434, 0.1738, 0.927], ["O", 0.5528, 0.6699, 0.7364], ["O", 0.5185, 0.7836, 0.6281], ["O", 0.8088, 0.2542, 0.7247], ["O", 0.5342, 0.0491, 0.6789], ["O", 0.9584, 0.2608, 0.6427], ["B", 0.6807, 0.6338, 0.6046], ["O", 0.9844, 0.2986, 0.9299], ["B", 0.0819, 0.5451, 0.6538], ["O", 0.9967, 0.9604, 0.5947], ["O", 0.5075, 0.5944, 0.8352], ["O", 0.6222, 0.2765, 0.9647], ["Mg", 0.9046, 0.8965, 0.6422], ["Mg", 0.3227, 0.9043, 0.9353], ["O", 0.4172, 0.9398, 0.7727], ["O", 0.5431, 0.3155, 0.7933], ["O", 0.1429, 0.605, 0.7256], ["B", 0.0995, 0.596, 0.7524], ["O", 0.8781, 0.3389, 0.8779], ["B", 0.1517, 0.5237, 0.6042], ["O", 0.3576, 0.9375, 0.6452], ["O", 0.4133, 0.8065, 0.6747], ["O", 0.7337, 0.1738, 0.9245], ["B", 0.8424, 0.5265, 0.6587], ["B", 0.0907, 0.6009, 0.8713], ["O", 0.3985, 0.1653, 0.5979], ["B", 0.82, 0.8664, 0.9027], ["O", 0.5481, 0.409, 0.8438], ["Mg", 0.5124, 0.179, 0.767], ["O", 0.6908, 0.8913, 0.5921], ["B", 0.9221, 0.913, 0.8542], ["B", 0.692, 0.2722, 0.7174], ["O", 0.8397, 0.8129, 0.6759], ["B", 0.7789, 0.0206, 0.6052], ["O", 0.5015, 0.0195, 0.5949], ["B", 0.3522, 0.465, 0.9511], ["B", 0.6501, 0.4067, 0.8059], ["O", 0.856, 0.1655, 0.6857], ["O", 0.9855, 0.4903, 0.7623], ["O", 0.5649, 0.9062, 0.8019], ["B", 0.4335, 0.9356, 0.6662], ["Mg", 0.3468, 0.6386, 0.9016], ["B", 0.4607, 0.4659, 0.8456], ["B", 0.2736, 0.27, 0.8731], ["Mg", 0.3734, 0.8284, 0.6162], ["O", 0.4294, 0.1244, 0.9351], ["O", 0.8281, 0.1259, 0.9616], ["O", 0.4649, 0.7029, 0.8725], ["O", 0.175, 0.4014, 0.5981], ["B", 0.0988, 0.5217, 0.7039], ["O", 0.6714, 0.2858, 0.6913], ["O", 0.0096, 0.4854, 0.5951], ["B", 0.8864, 0.5612, 0.9507], ["B", 0.9684, 0.365, 0.8571], ["Mg", 0.8119, 0.3176, 0.7631], ["O", 0.9442, 0.5042, 0.6476], ["O", 0.033, 0.3772, 0.7048], ["B", 0.8938, 0.1216, 0.8384], ["Mg", 0.8992, 0.6842, 0.8959], ["O", 0.6504, 0.2721, 0.5954], ["O", 0.7982, 0.6434, 0.5943], ["B", 0.5287, 0.7106, 0.8501], ["O", 0.2706, 0.2393, 0.6461], ["O", 0.7215, 0.4542, 0.6441], ["Mg", 0.1537, 0.3374, 0.6362], ["O", 0.1924, 0.7234, 0.7664], ["B", 0.5846, 0.3705, 0.6511], ["O", 0.9452, 0.0462, 0.8496], ["B", 0.3609, 0.3693, 0.6545], ["Mg", 0.1586, 0.2953, 0.9238], ["B", 0.8507, 0.2053, 0.6597], ["O", 0.3425, 0.4922, 0.925], ["O", 0.7681, 0.7372, 0.9138], ["O", 0.5432, 0.7061, 0.6899], ["O", 0.789, 0.9636, 0.9079], ["O", 0.6029, 0.8036, 0.9606], ["B", 0.335, 0.1718, 0.9435], ["O", 0.2266, 0.3761, 0.9635], ["Mg", 0.3084, 0.0865, 0.6379], ["B", 0.6333, 0.4345, 0.8664], ["O", 0.1632, 0.5444, 0.6336], ["B", 0.6524, 0.8283, 0.6209], ["O", 0.547, 0.5518, 0.5958], ["O", 0.5252, 0.2287, 0.6527], ["O", 0.484, 0.5141, 0.963], ["O", 0.5087, 0.0199, 0.9646], ["B", 0.6615, 0.9339, 0.822], ["O", 0.8809, 0.5493, 0.9238], ["O", 0.7766, 0.4914, 0.8118], ["O", 0.6498, 0.1265, 0.7777], ["O", 0.631, 0.2893, 0.7389], ["O", 0.698, 0.6314, 0.7065], ["O", 0.1611, 0.8694, 0.5944], ["O", 0.3376, 0.3935, 0.8592], ["O", 0.3456, 0.209, 0.969], ["O", 0.1541, 0.2287, 0.886], ["B", 0.8541, 0.2072, 0.9385], ["O", 0.4052, 0.721, 0.7634], ["O", 0.1307, 0.582, 0.6791], ["O", 0.0142, 0.9456, 0.9613], ["O", 0.269, 0.6565, 0.5937], ["B", 0.6028, 0.6696, 0.7115], ["O", 0.8112, 0.6181, 0.9637], ["O", 0.4859, 0.0835, 0.8799], ["B", 0.5313, 0.1493, 0.9553], ["B", 0.4629, 0.7657, 0.9523], ["O", 0.9325, 0.8898, 0.883], ["O", 0.863, 0.6102, 0.6794], ["B", 0.4757, 0.783, 0.6953], ["Mg", 0.8449, 0.3298, 0.6182], ["O", 0.181, 0.8617, 0.9648], ["B", 0.9022, 0.2652, 0.705], ["Mg", 0.1338, 0.0413, 0.8982], ["O", 0.9117, 0.8215, 0.8367], ["O", 0.7537, 0.5503, 0.8697], ["B", 0.4768, 0.7356, 0.741], ["B", 0.3329, 0.7931, 0.7676], ["O", 0.8338, 0.1484, 0.5946], ["Mg", 0.8864, 0.6379, 0.8391], ["O", 0.9676, 0.5199, 0.9641]]}, "structure_after_r2scan": {"lattice_angstrom": [[9.567, 5.524, 0.0], [-9.567, 5.524, 0.0], [0.0, 0.0, 50.167]], "sites_fractional": [["Ga", 0.0003, 0.5028, 0.5592], ["Ga", 0.1644, 0.8363, 0.5591], ["Ga", 0.0003, 0.9965, 0.5596], ["Ga", 0.168, 0.345, 0.5636], ["Ga", 0.3257, 0.6657, 0.5593], ["Ga", 0.3394, 0.1684, 0.5619], ["Ga", 0.5061, 0.508, 0.5606], ["Ga", 0.6687, 0.8387, 0.5563], ["Ga", 0.5009, 0.0009, 0.5576], ["Ga", 0.6682, 0.3328, 0.5595], ["Ga", 0.8318, 0.6664, 0.5587], ["Ga", 0.8357, 0.1684, 0.5577], ["N", 0.1627, 0.67, 0.5455], ["N", 0.334, 0.003, 0.5462], ["N", 0.1711, 0.1734, 0.5506], ["N", 0.3359, 0.5028, 0.5478], ["N", 0.4959, 0.8318, 0.5467], ["N", 0.5023, 0.3374, 0.5479], ["N", 0.6683, 0.6723, 0.5455], ["N", 0.839, 0.0038, 0.5456], ["N", 0.6684, 0.1669, 0.5455], ["N", 0.8319, 0.4982, 0.5469], ["N", 0.9974, 0.8312, 0.5455], ["N", 0.0025, 0.3354, 0.5467], ["Ga", 0.1658, 0.6674, 0.5073], ["Ga", 0.3328, 0.0005, 0.5076], ["Ga", 0.1681, 0.1688, 0.5093], ["Ga", 0.3335, 0.4998, 0.5085], ["Ga", 0.4984, 0.8326, 0.5074], ["Ga", 0.5001, 0.3339, 0.5084], ["Ga", 0.6668, 0.6668, 0.5071], ["Ga", 0.835, 0.001, 0.507], ["Ga", 0.6671, 0.167, 0.5071], ["Ga", 0.8333, 0.4996, 0.5077], ["Ga", 0.9996, 0.8327, 0.5073], ["Ga", 0.0013, 0.3339, 0.5079], ["N", 0.0, 0.5, 0.4948], ["N", 0.1667, 0.8333, 0.4948], ["N", 0.0, 0.0, 0.4948], ["N", 0.1667, 0.3333, 0.4948], ["N", 0.3333, 0.6667, 0.4948], ["N", 0.3333, 0.1667, 0.4948], ["N", 0.5, 0.5, 0.4948], ["N", 0.6667, 0.8333, 0.4948], ["N", 0.5, 0.0, 0.4948], ["N", 0.6667, 0.3333, 0.4948], ["N", 0.8333, 0.6667, 0.4948], ["N", 0.8333, 0.1667, 0.4948], ["Ga", 0.0, 0.5, 0.4557], ["Ga", 0.1667, 0.8333, 0.4557], ["Ga", 0.0, 0.0, 0.4557], ["Ga", 0.1667, 0.3333, 0.4557], ["Ga", 0.3333, 0.6667, 0.4557], ["Ga", 0.3333, 0.1667, 0.4557], ["Ga", 0.5, 0.5, 0.4557], ["Ga", 0.6667, 0.8333, 0.4557], ["Ga", 0.5, 0.0, 0.4557], ["Ga", 0.6667, 0.3333, 0.4557], ["Ga", 0.8333, 0.6667, 0.4557], ["Ga", 0.8333, 0.1667, 0.4557], ["N", 0.1667, 0.6667, 0.443], ["N", 0.3333, 1.0, 0.443], ["N", 0.1667, 0.1667, 0.443], ["N", 0.3333, 0.5, 0.443], ["N", 0.5, 0.8333, 0.443], ["N", 0.5, 0.3333, 0.443], ["N", 0.6667, 0.6667, 0.443], ["N", 0.8333, 1.0, 0.443], ["N", 0.6667, 0.1667, 0.443], ["N", 0.8333, 0.5, 0.443], ["N", 0.0, 0.8333, 0.443], ["N", 1.0, 0.3333, 0.443], ["Ga", 0.1667, 0.6667, 0.404], ["Ga", 0.3333, 1.0, 0.404], ["Ga", 0.1667, 0.1667, 0.404], ["Ga", 0.3333, 0.5, 0.404], ["Ga", 0.5, 0.8333, 0.404], ["Ga", 0.5, 0.3333, 0.404], ["Ga", 0.6667, 0.6667, 0.404], ["Ga", 0.8333, 1.0, 0.404], ["Ga", 0.6667, 0.1667, 0.404], ["Ga", 0.8333, 0.5, 0.404], ["Ga", 0.0, 0.8333, 0.404], ["Ga", 1.0, 0.3333, 0.404], ["N", 0.0, 0.5, 0.3912], ["N", 0.1667, 0.8333, 0.3912], ["N", 0.0, 0.0, 0.3912], ["N", 0.1667, 0.3333, 0.3912], ["N", 0.3333, 0.6667, 0.3912], ["N", 0.3333, 0.1667, 0.3912], ["N", 0.5, 0.5, 0.3912], ["N", 0.6667, 0.8333, 0.3912], ["N", 0.5, 0.0, 0.3912], ["N", 0.6667, 0.3333, 0.3912], ["N", 0.8333, 0.6667, 0.3912], ["N", 0.8333, 0.1667, 0.3912], ["Ga", 0.0, 0.5, 0.3522], ["Ga", 0.1667, 0.8333, 0.3522], ["Ga", 0.0, 0.0, 0.3522], ["Ga", 0.1667, 0.3333, 0.3522], ["Ga", 0.3333, 0.6667, 0.3522], ["Ga", 0.3333, 0.1667, 0.3522], ["Ga", 0.5, 0.5, 0.3522], ["Ga", 0.6667, 0.8333, 0.3522], ["Ga", 0.5, 0.0, 0.3522], ["Ga", 0.6667, 0.3333, 0.3522], ["Ga", 0.8333, 0.6667, 0.3522], ["Ga", 0.8333, 0.1667, 0.3522], ["N", 0.1667, 0.6667, 0.3394], ["N", 0.3333, 1.0, 0.3394], ["N", 0.1667, 0.1667, 0.3394], ["N", 0.3333, 0.5, 0.3394], ["N", 0.5, 0.8333, 0.3394], ["N", 0.5, 0.3333, 0.3394], ["N", 0.6667, 0.6667, 0.3394], ["N", 0.8333, 1.0, 0.3394], ["N", 0.6667, 0.1667, 0.3394], ["N", 0.8333, 0.5, 0.3394], ["N", 0.0, 0.8333, 0.3394], ["N", 1.0, 0.3333, 0.3394], ["H", 0.3333, 1.0, 0.3191], ["H", 0.1667, 0.1667, 0.3191], ["H", 0.3333, 0.5, 0.3191], ["H", 0.5, 0.8333, 0.3191], ["H", 0.6667, 0.6667, 0.3191], ["H", 0.6667, 0.1667, 0.3191], ["H", 0.8333, 0.5, 0.3191], ["H", 0.0, 0.8333, 0.3191], ["H", 1.0, 0.3333, 0.3191], ["Ga", 0.9955, 0.5005, 0.9987], ["Ga", 0.1691, 0.8336, 0.0008], ["Ga", 0.0034, 0.9906, 0.9969], ["Ga", 0.1743, 0.3356, 0.9984], ["Ga", 0.3328, 0.6653, 0.0023], ["Ga", 0.3333, 0.1674, 0.0029], ["Ga", 0.4966, 0.4958, 0.0], ["Ga", 0.6598, 0.8305, 0.999], ["Ga", 0.5035, 0.0028, 0.0013], ["Ga", 0.6629, 0.3258, 1.0], ["Ga", 0.8324, 0.6589, 0.0003], ["Ga", 0.8366, 0.1633, 0.9972], ["N", 0.1644, 0.6644, 0.0126], ["N", 0.3358, 0.0003, 0.0137], ["N", 0.1603, 0.1627, 0.0123], ["N", 0.3349, 0.5001, 0.0139], ["N", 0.5008, 0.8354, 0.0135], ["N", 0.5027, 0.3356, 0.0139], ["N", 0.6661, 0.6663, 0.0111], ["N", 0.8346, 0.9937, 0.01], ["N", 0.6735, 0.1649, 0.013], ["N", 0.8275, 0.4924, 0.0133], ["N", 0.9984, 0.8262, 0.0129], ["N", 0.0028, 0.3339, 0.0099], ["Ga", 0.1656, 0.6661, 0.0516], ["Ga", 0.3338, 0.9999, 0.0522], ["Ga", 0.1644, 0.166, 0.0513], ["Ga", 0.3333, 0.4993, 0.0521], ["Ga", 0.5007, 0.8342, 0.0522], ["Ga", 0.5014, 0.3346, 0.0522], ["Ga", 0.6666, 0.6668, 0.0511], ["Ga", 0.834, 0.9994, 0.0503], ["Ga", 0.6684, 0.167, 0.0516], ["Ga", 0.8324, 0.4987, 0.0517], ["Ga", 0.9996, 0.8328, 0.0515], ["Ga", 0.0004, 0.3334, 0.0503], ["N", 0.0, 0.5, 0.0645], ["N", 0.1667, 0.8333, 0.0645], ["N", 0.0, 0.0, 0.0645], ["N", 0.1667, 0.3333, 0.0645], ["N", 0.3333, 0.6667, 0.0645], ["N", 0.3333, 0.1667, 0.0645], ["N", 0.5, 0.5, 0.0645], ["N", 0.6667, 0.8333, 0.0645], ["N", 0.5, 0.0, 0.0645], ["N", 0.6667, 0.3333, 0.0645], ["N", 0.8333, 0.6667, 0.0645], ["N", 0.8333, 0.1667, 0.0645], ["Ga", 0.0, 0.5, 0.1035], ["Ga", 0.1667, 0.8333, 0.1035], ["Ga", 0.0, 0.0, 0.1035], ["Ga", 0.1667, 0.3333, 0.1035], ["Ga", 0.3333, 0.6667, 0.1035], ["Ga", 0.3333, 0.1667, 0.1035], ["Ga", 0.5, 0.5, 0.1035], ["Ga", 0.6667, 0.8333, 0.1035], ["Ga", 0.5, 0.0, 0.1035], ["Ga", 0.6667, 0.3333, 0.1035], ["Ga", 0.8333, 0.6667, 0.1035], ["Ga", 0.8333, 0.1667, 0.1035], ["N", 0.1667, 0.6667, 0.1163], ["N", 0.3333, 1.0, 0.1163], ["N", 0.1667, 0.1667, 0.1163], ["N", 0.3333, 0.5, 0.1163], ["N", 0.5, 0.8333, 0.1163], ["N", 0.5, 0.3333, 0.1163], ["N", 0.6667, 0.6667, 0.1163], ["N", 0.8333, 1.0, 0.1163], ["N", 0.6667, 0.1667, 0.1163], ["N", 0.8333, 0.5, 0.1163], ["N", 0.0, 0.8333, 0.1163], ["N", 1.0, 0.3333, 0.1163], ["Ga", 0.1667, 0.6667, 0.1553], ["Ga", 0.3333, 1.0, 0.1553], ["Ga", 0.1667, 0.1667, 0.1553], ["Ga", 0.3333, 0.5, 0.1553], ["Ga", 0.5, 0.8333, 0.1553], ["Ga", 0.5, 0.3333, 0.1553], ["Ga", 0.6667, 0.6667, 0.1553], ["Ga", 0.8333, 1.0, 0.1553], ["Ga", 0.6667, 0.1667, 0.1553], ["Ga", 0.8333, 0.5, 0.1553], ["Ga", 0.0, 0.8333, 0.1553], ["Ga", 1.0, 0.3333, 0.1553], ["N", 0.0, 0.5, 0.1681], ["N", 0.1667, 0.8333, 0.1681], ["N", 0.0, 0.0, 0.1681], ["N", 0.1667, 0.3333, 0.1681], ["N", 0.3333, 0.6667, 0.1681], ["N", 0.3333, 0.1667, 0.1681], ["N", 0.5, 0.5, 0.1681], ["N", 0.6667, 0.8333, 0.1681], ["N", 0.5, 0.0, 0.1681], ["N", 0.6667, 0.3333, 0.1681], ["N", 0.8333, 0.6667, 0.1681], ["N", 0.8333, 0.1667, 0.1681], ["Ga", 0.0, 0.5, 0.2071], ["Ga", 0.1667, 0.8333, 0.2071], ["Ga", 0.0, 0.0, 0.2071], ["Ga", 0.1667, 0.3333, 0.2071], ["Ga", 0.3333, 0.6667, 0.2071], ["Ga", 0.3333, 0.1667, 0.2071], ["Ga", 0.5, 0.5, 0.2071], ["Ga", 0.6667, 0.8333, 0.2071], ["Ga", 0.5, 0.0, 0.2071], ["Ga", 0.6667, 0.3333, 0.2071], ["Ga", 0.8333, 0.6667, 0.2071], ["Ga", 0.8333, 0.1667, 0.2071], ["N", 0.1667, 0.6667, 0.2198], ["N", 0.3333, 1.0, 0.2198], ["N", 0.1667, 0.1667, 0.2198], ["N", 0.3333, 0.5, 0.2198], ["N", 0.5, 0.8333, 0.2198], ["N", 0.5, 0.3333, 0.2198], ["N", 0.6667, 0.6667, 0.2198], ["N", 0.8333, 1.0, 0.2198], ["N", 0.6667, 0.1667, 0.2198], ["N", 0.8333, 0.5, 0.2198], ["N", 0.0, 0.8333, 0.2198], ["N", 1.0, 0.3333, 0.2198], ["H", 0.3333, 1.0, 0.2402], ["H", 0.1667, 0.1667, 0.2402], ["H", 0.3333, 0.5, 0.2402], ["H", 0.5, 0.8333, 0.2402], ["H", 0.6667, 0.6667, 0.2402], ["H", 0.6667, 0.1667, 0.2402], ["H", 0.8333, 0.5, 0.2402], ["H", 0.0, 0.8333, 0.2402], ["H", 1.0, 0.3333, 0.2402], ["Mg", 0.4839, 0.6453, 0.6563], ["O", 0.309, 0.4707, 0.6612], ["O", 0.3487, 0.6912, 0.9663], ["B", 0.8122, 0.712, 0.6881], ["B", 0.5188, 0.1568, 0.5982], ["Mg", 0.6676, 0.6553, 0.9438], ["B", 0.4704, 0.1716, 0.8772], ["O", 0.1067, 0.9553, 0.6342], ["O", 0.7312, 0.2246, 0.6546], ["O", 0.751, 0.0903, 0.8437], ["B", 0.1014, 0.9049, 0.9495], ["B", 0.5729, 0.0528, 0.7923], ["B", 0.6153, 0.2072, 0.6731], ["O", 0.038, 0.6882, 0.8671], ["O", 0.505, 0.4525, 0.657], ["O", 0.1511, 0.5965, 0.8951], ["B", 0.091, 0.9271, 0.6076], ["O", 0.4856, 0.851, 0.7228], ["Mg", 0.6668, 0.9768, 0.9334], ["O", 0.5964, 0.3053, 0.8784], ["Mg", 0.7037, 0.1718, 0.8829], ["O", 0.9869, 0.2702, 0.8415], ["O", 0.4527, 0.8191, 0.9276], ["Mg", 0.9689, 0.4484, 0.9111], ["O", 0.0773, 0.5099, 0.8507], ["O", 0.1256, 0.8986, 0.9227], ["O", 0.6322, 0.8422, 0.8413], ["O", 0.7068, 0.7358, 0.6252], ["O", 0.7709, 0.977, 0.6312], ["O", 0.3407, 0.167, 0.8743], ["O", 0.2479, 0.1806, 0.9261], ["O", 0.5873, 0.7219, 0.7404], ["O", 0.5182, 0.7841, 0.6289], ["O", 0.8348, 0.3178, 0.7277], ["O", 0.5338, 0.0668, 0.6821], ["O", 0.954, 0.2711, 0.6448], ["B", 0.6829, 0.6372, 0.6048], ["O", 0.9895, 0.3026, 0.9292], ["B", 0.0829, 0.5676, 0.654], ["O", 0.9965, 0.9608, 0.5956], ["O", 0.5347, 0.6011, 0.8364], ["O", 0.6267, 0.2808, 0.9642], ["Mg", 0.9068, 0.903, 0.6408], ["Mg", 0.3255, 0.9095, 0.9342], ["O", 0.442, 0.9931, 0.7768], ["O", 0.527, 0.3412, 0.7938], ["O", 0.1551, 0.655, 0.7252], ["B", 0.1217, 0.6565, 0.7525], ["O", 0.89, 0.3402, 0.8769], ["B", 0.1512, 0.5317, 0.6048], ["O", 0.3697, 0.9532, 0.6463], ["O", 0.4302, 0.8257, 0.6762], ["O", 0.7403, 0.1759, 0.9221], ["B", 0.8423, 0.5419, 0.6601], ["B", 0.0949, 0.6067, 0.8709], ["O", 0.3994, 0.1688, 0.5984], ["B", 0.8162, 0.8703, 0.9002], ["O", 0.5712, 0.4092, 0.8389], ["Mg", 0.5196, 0.2109, 0.7683], ["O", 0.6864, 0.8954, 0.5923], ["B", 0.9189, 0.9099, 0.8518], ["B", 0.7086, 0.3144, 0.7211], ["O", 0.8463, 0.8271, 0.6751], ["B", 0.7744, 0.0241, 0.6057], ["O", 0.5023, 0.0231, 0.5952], ["B", 0.3546, 0.4686, 0.9508], ["B", 0.6295, 0.4124, 0.8103], ["O", 0.8676, 0.2078, 0.69], ["O", 0.0054, 0.5652, 0.7643], ["O", 0.5679, 0.9657, 0.8121], ["B", 0.443, 0.9538, 0.6679], ["Mg", 0.3454, 0.6423, 0.9014], ["B", 0.484, 0.4704, 0.8448], ["B", 0.2943, 0.2672, 0.8724], ["Mg", 0.3757, 0.8353, 0.6174], ["O", 0.4337, 0.1309, 0.9345], ["O", 0.8275, 0.1305, 0.9608], ["O", 0.4493, 0.6926, 0.8704], ["O", 0.1733, 0.4075, 0.5991], ["B", 0.1111, 0.5675, 0.7041], ["O", 0.6672, 0.3041, 0.6952], ["O", 0.0088, 0.4917, 0.5956], ["B", 0.8873, 0.5682, 0.95], ["B", 0.9829, 0.3725, 0.8565], ["Mg", 0.8175, 0.4121, 0.7713], ["O", 0.9429, 0.5194, 0.6482], ["O", 0.0529, 0.424, 0.7055], ["B", 0.8943, 0.131, 0.8435], ["Mg", 0.9003, 0.6887, 0.8938], ["O", 0.6512, 0.2759, 0.5961], ["O", 0.7988, 0.6421, 0.5945], ["B", 0.53, 0.7109, 0.8501], ["O", 0.2716, 0.2536, 0.6463], ["O", 0.7187, 0.472, 0.6465], ["Mg", 0.1494, 0.3466, 0.6377], ["O", 0.2284, 0.7801, 0.7655], ["B", 0.5823, 0.3881, 0.6537], ["O", 0.9375, 0.0373, 0.8436], ["B", 0.3572, 0.3825, 0.656], ["Mg", 0.166, 0.3035, 0.9216], ["B", 0.8532, 0.2297, 0.6634], ["O", 0.3466, 0.4975, 0.9247], ["O", 0.7691, 0.7426, 0.9119], ["O", 0.5518, 0.7237, 0.6938], ["O", 0.7759, 0.962, 0.9047], ["O", 0.6051, 0.8069, 0.9602], ["B", 0.3386, 0.1772, 0.9429], ["O", 0.2288, 0.38, 0.9631], ["Mg", 0.3134, 0.1005, 0.6397], ["B", 0.6521, 0.423, 0.8632], ["O", 0.1623, 0.557, 0.6343], ["B", 0.6521, 0.83, 0.6212], ["O", 0.5488, 0.5558, 0.596], ["O", 0.524, 0.2469, 0.6562], ["O", 0.4865, 0.517, 0.9627], ["O", 0.5121, 0.0244, 0.9638], ["B", 0.6478, 0.963, 0.8325], ["O", 0.8837, 0.5596, 0.9232], ["O", 0.7704, 0.4796, 0.8085], ["O", 0.6673, 0.1827, 0.7858], ["O", 0.6491, 0.3361, 0.7426], ["O", 0.7214, 0.6679, 0.7103], ["O", 0.1633, 0.8723, 0.5949], ["O", 0.3729, 0.3962, 0.8606], ["O", 0.3452, 0.2087, 0.9686], ["O", 0.1699, 0.2292, 0.8832], ["B", 0.8574, 0.2103, 0.9372], ["O", 0.4477, 0.7848, 0.7674], ["O", 0.1359, 0.6212, 0.6785], ["O", 0.0195, 0.9509, 0.9612], ["O", 0.2699, 0.6633, 0.5941], ["B", 0.6251, 0.7045, 0.7153], ["O", 0.8114, 0.6243, 0.9632], ["O", 0.491, 0.0652, 0.8804], ["B", 0.5355, 0.1545, 0.9545], ["B", 0.4646, 0.7677, 0.9521], ["O", 0.9327, 0.8997, 0.8813], ["O", 0.8654, 0.6231, 0.6815], ["B", 0.4897, 0.8068, 0.698], ["Mg", 0.8429, 0.3347, 0.6196], ["O", 0.1842, 0.8644, 0.9645], ["B", 0.92, 0.3158, 0.7079], ["Mg", 0.1415, 0.0436, 0.8971], ["O", 0.9068, 0.8106, 0.8364], ["O", 0.764, 0.5429, 0.8676], ["B", 0.5079, 0.7846, 0.7442], ["B", 0.3664, 0.8494, 0.7696], ["O", 0.8328, 0.1527, 0.5952], ["Mg", 0.8946, 0.6327, 0.8361], ["O", 0.9657, 0.5236, 0.9636]]}, "definitions": "The barrier for holes is the channel's valence edge less the insulator's, and that for electrons is the insulator's conduction edge less the channel's. By our own rule, the glass's valence edge passes over one filled level for every 20 anions, which in oxides usually puts it 0.2 to 0.7 eV under the highest, and with nitrogen can put it further. Its conduction edge passes over up to as many empty levels that are spread over fewer than ten atoms.", "run_times": ["r²SCAN and HSE06 on the channel's crystal (4 atoms): 11 s on 16 vCPUs (Intel Xeon).", "melt, quench and vibrations of the glass with PET-MAD, 6 runs (134 atoms): 1,588 to 3,494 s each on 4 vCPUs (AMD EPYC, Intel Xeon).", "r²SCAN relaxation of the glass in the DFT code, 6 runs (134 atoms): 339 to 1,558 s each on 16 vCPUs (AMD EPYC, Intel Xeon).", "levels of the glass in the DFT code, once with HSE06 and twice with dielectric-dependent PBE0, 6 runs (134 atoms): 281 to 859 s each on 16 vCPUs (AMD EPYC, Intel Xeon).", "melt and quench of the insulator on the channel with PET-MAD, 10 runs (318 atoms): 852 to 3,114 s each on 16 vCPUs (AMD EPYC, Intel Xeon).", "r²SCAN relaxation of the stack in the DFT code, 10 runs (408 atoms): 630 to 1,819 s each on 16 vCPUs (AMD EPYC, Intel Xeon)."]}